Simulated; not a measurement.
{"material": "amorphous Hf₆₃Ti₂₇Si₁₀ oxide", "family": "amorphous high-κ oxides", "design": {"base": "Hf", "second": "Ti", "second_percent": 27, "third": "Si", "third_percent": 10, "fourth": null, "fourth_percent": 0, "nitrogen": 0}, "nominal_atomic_percent": {"Hf": 21.0, "O": 66.67, "Si": 3.33, "Ti": 9.0}, "method": "The learned potential PET-MAD-S 1.6 cooled 6 melts of about 100 atoms (starting temperature 3700 to 4400 K) at 82 to 96 K/ps, with its pressure corrected to DFT's, to 45% of their starting temperature, and then to 300 K in a few ps. r²SCAN+rVV10 then relaxed each glass's atoms and volume at 0 K. Springs kept the hot anions from pairing. So fast a quench leaves more disorder than a real glass has, and the composition may really crystallise or unmix. VASP then calculated the cells in r²SCAN+rVV10 at one k-point, without spin. A cell counts as relaxed if no force is over 0.15 eV/Å. A learned potential proposes how the ions follow a strain or a field, and directions in which it slides are pinned. That can leave one cell's modulus a fifth too high. The moduli are Voigt's averages, an upper bound. Neighbours are counted within 1.32 times the cation's usual distance to its three nearest anions, and their means are over the cations. The mean bond length averages each kind of bond's median. The formation energy is from the elements' crystals and molecules, whose runs had their own cutoff and k-meshes, with no correction. The electrons' responses are plain r²SCAN's. The spectrum is of independent electrons on a finer mesh, with the empty bands raised by HSE06's shift. Tauc's line is fitted where α is 30,000 to 200,000 per cm, and no gap is given where it ends well below the cells' lowest transitions. The index is at 633 nm, from ε∞ in a finite field, with that spectrum's dispersion.", "check_against_measurements": {"summary": "Against measurements on dense films and bulk glasses of oxides and oxynitrides, this method's mean error, and its root-mean-square error in a change, were: density 1% low and 5% (45 cases); Young's modulus 18% low and 21% (29 cases); index 1% high and 3% (34 cases); dielectric constant κ 3% low and 37% (76 cases); Tauc gap 13% low and 23% (31 cases, and 1 with no value). Over amorphous materials of all sorts, they were 1% high and 2% for 50 bond lengths, and 1% high and 13% for 53 coordination numbers. No formation energy or thermal conductivity was compared.", "properties": {"density": {"bar": "met", "least_change_taken_as_resolved": "12%"}, "Young's modulus": {"bar": "missed, with an error in a change of 21% (23% among films), against a bar of 11% and 64% for predicting no change", "least_change_taken_as_resolved": "26%"}, "refractive index": {"bar": "missed, with an error in a change of 4.1% among films, against a bar of 3.5% and 19% for predicting no change", "least_change_taken_as_resolved": "7%"}, "dielectric constant κ": {"bar": "missed, with an error in a change of 37% (45% among films), against a bar of 15% and 90% for predicting no change", "least_change_taken_as_resolved": "57%"}, "Tauc gap": {"bar": "missed, with an error in a change of 23%, against a bar of 9% and 39% for predicting no change", "least_change_taken_as_resolved": "26%"}, "mean bond length": {"bar": "missed, with an error in a change of 2.7% among films, against a bar of 2% and 22% for predicting no change", "least_change_taken_as_resolved": "4%"}, "mean coordination number": {"bar": "missed, with an error in a change of 13% (15% among films), against a bar of 10% and 69% for predicting no change", "least_change_taken_as_resolved": "17%"}}}, "density_g_per_cm3": {"mean": 7.301, "standard_error": 0.056, "cells": 6}, "youngs_modulus_gpa": {"mean": 129.394, "standard_error": 3.591, "cells": 6}, "refractive_index": {"mean": 2.107, "standard_error": 0.013, "cells": 4}, "static_dielectric_constant": {"mean": 18.365, "standard_error": 0.642, "cells": 4}, "tauc_gap_ev": {"mean": 4.395, "standard_error": 0.06, "cells": 4}, "mean_coordination": {"mean": 5.965, "standard_error": 0.05, "cells": 6}, "mean_bond_length_angstrom": {"mean": 2.032, "standard_error": 0.001, "cells": 6}, "formation_energy_ev_per_atom": {"mean": -3.526, "standard_error": 0.006, "cells": 6}, "reuss_lower_bound_on_youngs_modulus_gpa": 111.4, "neighbours": {"Hf": {"O": {"number": 6.468, "median_distance_angstrom": 2.108}}, "O": {"Hf": {"number": 2.038, "median_distance_angstrom": 2.108}, "Si": {"number": 0.212, "median_distance_angstrom": 1.643}, "Ti": {"number": 0.732, "median_distance_angstrom": 1.936}}, "Si": {"O": {"number": 4.25, "median_distance_angstrom": 1.643}}, "Ti": {"O": {"number": 5.426, "median_distance_angstrom": 1.936}}}, "spectrum": {"note": "Near and below the gap it includes the defect states that so fast a quench leaves.", "photon_energy_ev": [3.4, 3.9, 4.4, 4.9, 5.4, 5.9, 6.4, 6.9, 7.4], "epsilon_2": [0.0, 0.0, 0.034, 0.395, 1.362, 2.366, 2.679, 3.209, 3.985]}, "notes_on_the_results": {"remarks": ["HSE06's highest filled and lowest empty levels at Γ, which may be a defect's, lie 4.45, 4.12, 4.34, 4.14 eV apart in the cells. It puts the six levels on each side of the gap 1.23 eV further apart, on average, than r²SCAN does.", "Tauc's line is fitted to the cells' mean r²SCAN spectrum of independent electrons, raised by that much, where α is 30,000 to 200,000 cm⁻¹. α first reaches 10,000 cm⁻¹ at 4.60 eV and 100,000 cm⁻¹ at 5.20 eV.", "The cells' own indices are 2.081, 2.101, 2.101, 2.143, and those cells' mean density is 7.324 g/cm³."]}, "run_times": ["melt and quench on the learned potential PET-MAD-S 1.6 (with VASP's single points, to correct its pressure), 6 runs (99 to 102 atoms): 7,643 to 8,958 s each on 4 vCPUs (AMD EPYC, Intel Xeon).", "r²SCAN+rVV10 relaxation in VASP, 6 runs (99 to 102 atoms): 485 to 2,100 s each on 16 vCPUs (AMD EPYC, Intel Xeon).", "r²SCAN response to a field in VASP, 4 runs (99 to 102 atoms): 884 to 2,368 s each on 16 vCPUs (AMD EPYC, Intel Xeon).", "r²SCAN+rVV10 force constants in VASP, 4 runs (99 to 102 atoms): 662 to 883 s each on 16 vCPUs (AMD EPYC, Intel Xeon).", "r²SCAN+rVV10 elastic constants in VASP, 6 runs (99 to 102 atoms): 850 to 2,751 s each on 16 vCPUs (AMD EPYC, Intel Xeon).", "HSE06 levels in VASP, 4 runs (99 to 102 atoms): 264 to 379 s each on 16 vCPUs (AMD EPYC).", "r²SCAN optical spectrum in VASP, 4 runs (99 to 102 atoms): 771 to 1,063 s each on 16 vCPUs (AMD EPYC)."]}